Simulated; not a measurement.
{"formula": "K6Co2O5", "space_group": "P4_2/mnm", "property": "relaxed structure and formation energy", "method": {"name": "r²SCAN+U (U = 2.3 eV on Co)", "program": "dft", "known_error": "On oxides and halides with a U in our tests, it missed measured formation enthalpies by 0.03 eV per atom and volumes by 1% on average. Its competing phases and elements may have used any of our builds. Put on one zero, their energies agreed within 0.13 meV per atom in nine of ten, but about one magnetic run in fifty ended in another state."}, "notes": ["A learned potential took the relaxation's first steps, and DFT finished it. No distortion of lower symmetry was looked for, except any that an order of spins or orbitals brings, so the crystal may be unstable against one.", "The hull is built from a list of measured and predicted phases of these elements, in the same method. Most of those were relaxed by a learned potential and then loosely by DFT, which in a few left the potential's cell as it was.", "The energies of the metals with a U, and of O₂, F₂ and Cl₂, each have a shift that is fitted to measured formation enthalpies.", "A label such as K1 counts that element's sites, in the structure's order.", "The formation energy is relative to bcc K, Co's fitted energy and O₂'s fitted energy.", "In our tests on oxides, the gap in r²SCAN with a U missed measured ones by 0.5 eV on average, and was about as often too wide as too narrow.", "r²SCAN+U can choose the wrong magnetic order, or give one to a crystal that really has none."], "caution": "Some of these results are doubtful; see the notes after them.", "structure": {"cell": {"a": 6.545, "c": 11.919}, "sites": [["K", "4d", 0, 0.5, 0.25], ["K", "4e", 0, 0, 0.2182], ["K", "4f", 0.3204, 0.3204, 0], ["Co", "4g", 0.2076, 0.7924, 0], ["O", "2a", 0, 0, 0], ["O", "8j", 0.2094, 0.2094, 0.3617]], "relaxed_in": "r²SCAN+U (U = 2.3 eV on Co)", "before_relaxation": {"source": "a measured one from the Crystallography Open Database", "space_group": "P4_2/mnm", "cell": {"a": 6.612, "c": 11.844}, "sites": [["K", "4d", 0, 0.5, 0.25], ["K", "4e", 0, 0, 0.2204], ["K", "4f", 0.3213, 0.3213, 0], ["Co", "4g", 0.2039, 0.7961, 0], ["O", "2a", 0, 0, 0], ["O", "8j", 0.2136, 0.2136, 0.3621]]}}, "values": {"formation_energy_eV_per_atom": -1.357, "energy_above_hull_meV_per_atom": 0, "band_gap_eV": 2.02, "gap_is_direct": false, "least_direct_gap_eV": 2.04, "density_g_per_cm3": 2.81, "volume_Å3_per_atom": 19.64, "magnetic_order": "antiferromagnetic", "kind_of_order_is_decided_in_this_method": true, "net_moment_μB_per_formula_unit": 0.0, "dimensions_of_bonding": 3, "is_polar": false, "nearest_neighbours_Å": {"Co–O": 1.82, "K–O": 2.58}, "neighbours": {"K1": "4 O at 2.70 Å [KO₄ tetrahedron, angles 104 to 121°]", "K2": "5 O (2 at 2.58, 1 at 2.60 and 2 at 2.85 Å)", "K3": "5 O (1 at 2.97 and 4 at 3.04 Å)", "Co": "3 O (2 at 1.82 and 1 at 1.92 Å) [CoO₃ trigonal plane]", "O1": "2 Co at 1.92 Å (180° apart) and 4 K (2 at 2.60 and 2 at 2.97 Å)", "O2": "1 Co at 1.82 Å and 6 K at 2.58 to 3.04 Å"}, "shortest_distances_of_other_pairs_Å": {"K–Co": 3.18, "K–K": 3.29, "Co–Co": 3.84}, "lowest_mixture_of_other_formulas": [{"formula": "K10Co4O9", "space_group": "P1", "share_of_atoms": 0.59, "formation_energy_eV_per_atom": -1.364, "structure_is_from": "the Materials Project"}, {"formula": "K4CoO3", "space_group": "Cc", "share_of_atoms": 0.41, "formation_energy_eV_per_atom": -1.325, "structure_is_by_analogy": true}], "energy_above_that_mixture_meV_per_atom": -9}, "measured": ["Measured at an unlisted temperature: a = 6.612 Å and c = 11.844 Å (Zeitschrift für Kristallographie - New Crystal Structures 219, 339, 2004; COD 8100227). The relaxed volume is 1.4% smaller. In the measured cell, the relaxed fractional coordinates put every atom within 0.04 Å of its measured place.", "Measured: volume 19.91 Å³/atom (293 K, diffraction)."], "notes_on_the_results": {"notes": ["In a separate calculation of its elastic constants at 0 K, a strain lowered the structure's energy, so it came out mechanically unstable. These values are for it undistorted.", "Through its 3 O, Co shares a corner with 1 Co (Co–O–Co 180°). That count leaves out K.", "Another structure of this formula, one built by analogy in space group Cm, lies 4 meV per atom above the crystal, which counts as a tie, and has nearly the same volume.", "The relaxed crystal is itself among the listed phases, one from the Materials Project, and the Materials Project or the COD lists a sample in its space group.", "Occupations of the d shells' natural orbitals, out of 1 for each spin, with U = 2.3 eV on Co: Co, majority 1.00 × 2, 0.99 × 2, 0.94 and minority 0.99, 0.86, 0.23, 0.20, 0.10.", "The electrons with a U may settle in several states, and this is the lowest that a search found in this cell.", "The band gap is indirect, from X to Γ. The least direct gap lies at Γ."]}, "run_times": {"relaxation_and_ground_state": ["The learned potential PET-OMat, first guess at the structure, which DFT may not use (26 atoms): 11 s on 4 vCPUs (AMD EPYC).", "r²SCAN+U single point, 18 runs: from 13 s (26 atoms, 16 k-points, light settings) to 1.8 min (52 atoms, 16 k-points, spin-polarised, light settings) on 4 vCPUs, summing to 12 min.", "r²SCAN+U single point (52 atoms, 18 k-points, spin-polarised, light settings): 27 s on 16 vCPUs (AMD EPYC).", "r²SCAN+U search for the lowest filling of the orbitals, 2 runs (26 atoms, 8 k-points, spin-polarised, light settings): 17 s to 1.9 min each on 4 vCPUs (Intel Xeon 6975P-C).", "r²SCAN+U relaxation, 2 runs (26 atoms, 16 k-points, spin-polarised): 37 s (6 steps) and 69 s (5 steps) on 4 vCPUs.", "r²SCAN+U single point with band energies, 2 runs (26 atoms, 72 k-points, spin-polarised): 2.8 min (bands at 49 k-points) and 3.6 min (bands at 15 k-points) on 4 vCPUs (Intel Xeon 6975P-C).", "Together these used 99 vCPU-minutes."]}}